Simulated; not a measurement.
{"formula": "TlMoH2Br8", "space_group": "P-1", "property": "orbital make-up of the electronic states", "method": {"name": "r²SCAN+U+rVV10 (U = 2.7 eV on Mo), with Löwdin's projections of the states", "program": "our DFT code", "known_error": "In our tests on eleven compounds of Cr to Ni, VASP's U, which acts on other orbitals than our DFT code's, gave the d states 1 to 9 points more of the valence edge, in one made the lowest empty state another band's, and moved the d states' centre up by up to 0.4 eV and the anion's p down by up to 0.6 in the five where those were compared, while another choice of orbitals often changes a share by 10 to 60% of itself."}, "notes": ["Our DFT code projects the states on free atoms' orbitals, made orthogonal by Löwdin's method, and our own script averages over energy, so counts and shares are approximate.", "A shell's centre is the mean energy of the middle 80% of its filled states, over all its element's atoms, and its marks are the means around their 10% and 90% points. Its count includes its share of the bonds, so a formally empty shell has one too.", "Energies are from the valence-band top, and states are counted down to −12 eV, or −17 for Tl 6s, Tl 6p, Mo 4d and Br 4p. A shell may have gaps between its marks, so its centre is a mean and needn't be a level. Weight in a distant band can pull a mark far out, and the centre too.", "The U lowers the filled states of the shell that it acts on and raises the empty ones, so these figures depend on its size.", "The shares of the highest filled and the lowest empty state are means over any states that are degenerate with them. Those within 0.3 eV can differ, since a flatter band nearby can outweigh that state.", "The rest of the states lies in shells that aren't named, such as most elements' outer s, or in no orbital, as between the atoms. Most metals' empty p shells aren't projected on, so their neighbours' counts and shares take in part of that weight.", "These states are calculated without spin–orbit coupling, which would split Br 4p and Tl 6p.", "The remaining notes are on the crystal's structure and ground state.", "r²SCAN+U+rVV10 can choose the wrong magnetic order, or give one to a crystal that really has none."], "caution": "The crystal's structure or ground state is in some doubt; see the notes after the results.", "values": {"filled_shells": {"Tl 6s": {"electrons_per_atom": 1.6, "centre_eV": -4.72, "lower_mark_eV": -6.9, "upper_mark_eV": -0.4}, "Tl 6p": {"electrons_per_atom": 1.1, "centre_eV": null, "lower_mark_eV": null, "upper_mark_eV": -2.0}, "Mo 4d": {"electrons_per_atom": 4.6, "centre_eV": -3.61, "lower_mark_eV": null, "upper_mark_eV": -1.3}, "H 1s": {"electrons_per_atom": 0.6, "centre_eV": -6.09, "lower_mark_eV": -6.5, "upper_mark_eV": -5.4}, "Br 4p": {"electrons_per_atom": 5.2, "centre_eV": -2.55, "lower_mark_eV": -4.9, "upper_mark_eV": -1.1}}, "shares_within_0.3_eV_of_the_valence_band_top_percent": {"Br 4p": 62, "Tl 6s": 34, "Mo 4d": 2, "the rest": 1}, "shares_within_0.3_eV_of_the_conduction_band_bottom_percent": {"Br 4p": 52, "Mo 4d": 30, "Tl 6s": 16, "the rest": 2}, "shares_of_the_highest_filled_state_percent": {"Br 4p": 65, "Tl 6s": 34, "the rest": 1}, "shares_of_the_lowest_empty_state_percent": {"Mo 4d": 58, "Br 4p": 39, "Tl 6p": 1, "the rest": 2}, "other_spins_edge_below_the_valence_band_top_eV": 0.48, "other_spins_edge_above_the_conduction_band_bottom_eV": 1.65, "top_and_bottom_have_opposite_spins": true}, "structure": {"cell": {"a": 6.711, "b": 7.32, "c": 7.425, "alpha": 67.75, "beta": 88.38, "gamma": 87.37}, "sites": [["Tl", "1a", 0, 0, 0], ["Mo", "1g", 0, 0.5, 0.5], ["H", "2i", 0.2936, 0.317, 0.127], ["Br", "2i", 0.1658, 0.1543, 0.6052], ["Br", "2i", 0.1796, 0.5969, 0.1633], ["Br", "2i", 0.2885, 0.6152, 0.6277], ["Br", "2i", 0.3803, 0.1235, 0.1501]], "relaxed_in": "r²SCAN+U+rVV10 (U = 2.7 eV on Mo)", "starting_structure": "a calculated one from the Alexandria database"}, "ground_state": {"method": "r²SCAN+U+rVV10", "program": "our DFT code", "energy_above_hull_meV_per_atom": 92, "magnetic_order": "ferromagnetic", "kind_of_order_is_decided_in_this_method": false}, "notes_on_the_results": {"notes": ["Part of Tl 6p lies far down, among the s bands, which pull its lower mark down to −15.4 eV, and can pull its centre too, which comes out at −6.04 eV, so neither is given as a value.", "Part of Mo 4d lies far down, among the s bands, which pull its lower mark down to −6.9 eV, so that isn't given as a value.", "The remaining notes are on the crystal's structure and ground state.", "The magnetic order is undecided, since the lowest states are too close to rank with confidence.", "The gap depends on the order: in r²SCAN+U+rVV10 and on the same k-points, another state, with opposed spins and no net moment, has a gap that is 0.06 eV wider.", "The electrons with a U may settle in several states, and this is the lowest that a search found in this cell.", "The gap in r²SCAN+U+rVV10 may be too narrow, but a U on Mo or W can also open a gap in a crystal that is really a metal."]}, "run_times": {"this_property": ["Our DFT code, r²SCAN+U+rVV10 single point with density of states (12 atoms, 5×5×5 k-mesh, 576-point k-mesh for the density of states, spin-polarised): 69 s on 16 vCPUs (AMD EPYC)."]}}